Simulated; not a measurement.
{"formula": "ErPdSn", "space_group": "Pnma", "property": "surface energy and work function", "of": {"face": "(0 0 1)", "termination": "Er, with PdSn at 0.97 Å beneath it as cut"}, "method": {"name": "r²SCAN on a slab", "program": "our DFT code", "known_error": "In our r²SCAN tests, work functions were 0.2 eV too low on average and up to 0.7 (37 faces of 16 crystals), and five elements' mean surface energies within 21% of measurement; compounds' are untested."}, "notes": ["The surface stress is rough: in our test on one face of a metal, it went from 0.8 to 1.9 N/m with the mesh and the thickness.", "The cut breaks 18.3 Er–Pd (3.15 to 3.32 Å), 18.3 Er–Sn (3.17 to 3.29 Å), 6.1 Er–Er (3.62 Å) and 6.1 Pd–Sn (2.69 Å) bonds per nm², for the two new faces together.", "The slab is bare and stoichiometric. A learned potential (PET-OMat) chose its cut and starting positions, from which r²SCAN relaxed it. A reconstruction may have been missed, and no other thickness was tried.", "The values leave out spin–orbit coupling.", "The remaining notes are on the crystal's structure and ground state.", "A real form can lie above another if it is made at high pressure or temperature. DFT can also misrank two forms, as r²SCAN puts rutile above anatase, and hcp Co above bcc.", "Er is calculated as trivalent, with its 4f electrons held in the core, so their moment and levels are left out. Its PAW file is pslibrary's, regenerated with an added f projector that was set by agreement with VASP.", "The ground state's values with spin–orbit coupling are our DFT code's without it, plus the changes that VASP finds in r²SCAN, since our DFT code can't add it with our PAW files that hold 4f electrons in the core."], "values": {"surface_energy_J_per_m2": 1.44, "work_function_eV": 3.32, "tensile_surface_stress_averaged_over_directions_N_per_m": 1.3, "outer_atoms_move_out_from_slab_middle_A": {"Er": -0.43}}, "structure": {"cell": {"a": 7.116, "b": 4.597, "c": 7.888}, "sites": [["Er", "4c", 0.0092, 0.25, 0.2081], ["Pd", "4c", 0.2962, 0.25, 0.9172], ["Sn", "4c", 0.1976, 0.25, 0.5884]], "relaxed_in": "r²SCAN", "starting_structure": "a calculated one from the Materials Project", "slab": {"atoms": 24, "thickness_A": 15.8, "surface_cell": {"a": 4.6, "b": 7.12, "gamma": 90.0}}}, "ground_state": {"method": "r²SCAN", "program": "our DFT code", "energy_above_hull_meV_per_atom": 14, "magnetic_order_without_4f_moments": "none"}, "notes_on_the_results": {"notes": ["The remaining notes are on the crystal's structure and ground state.", "The crystal lies 14 meV per atom above another structure of this formula, one from the Materials Project in space group P-62m."]}, "run_times": {"this_property": ["The learned potential PET-OMat, first guess at the structure, which DFT may not use (12 atoms): 12 s on 4 vCPUs (AMD EPYC).", "The learned potential PET-OMat, screening and relaxations of candidate slabs, 3 runs (at most 112 atoms): from 36 s (1 face) to 3.5 min (13 faces) on 16 vCPUs, summing to 4.8 min.", "Our DFT code, r²SCAN relaxation in a fixed cell, 3 runs (24 atoms, cell with vacuum): from 59 s (40 k-points, 6 steps) to 72 s (48 k-points, 5 steps) on 16 vCPUs (Intel Xeon), summing to 3.4 min.", "Our DFT code, r²SCAN single point, 6 runs: from 18 s (12 atoms, 864 k-points) to 34 s (24 atoms, 96 k-points, cell with vacuum) on 16 vCPUs (AMD EPYC), summing to 2.4 min.", "Together these used 2.8 vCPU-hours.", "These runs were for 3 cuts of its faces together."]}}